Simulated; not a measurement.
{"formula": "Li2CN2", "space_group": "I4/mmm", "property": "point defect", "of": {"defect": "V on Li's site"}, "method": {"name": "DD-RSH-CAM supercell at one k-point, with the atoms held where r²SCAN left them after a search in PBEsol, and corrected for its size", "program": "Our DFT code for the hybrid's energies, with VASP 6.6.1 for the search and the defect's orbitals, our DFT code for the band gap and the permittivities, and pydefect 0.10.1 for the correction", "known_error": "Only four levels of V to Ni in semiconductors were checked, which were 0.5 eV from measured ones on average and up to 1.2. Those checks against measurement, and any on this hybrid's levels in the notes, took its energies from VASP, and weren't repeated with our DFT code's, which are used here."}, "notes": ["Charges from +4 to −4 were calculated, in a supercell of 80 atoms whose images lie 10.3 Å apart. There, at one mean-value k-point, away from Γ, VASP relaxed 53 defect structures with PBEsol, and then, with r²SCAN, the best at each charge that the defect held. A relaxation stops, often at its first step in the second functional, once it is predicted to gain under 4 meV more in the first or 8 meV in the second, and that gain is counted. One that runs out of steps may have up to 50 meV left. The size correction (after Kumagai and Oba) uses a static permittivity of 4.0 to 7.0 by axis.", "Where V has a partly filled d or f shell, its levels are less sure, since its structures and spins come from semilocal functionals, and a hybrid too can misplace such a shell.", "Only the nearest neighbours are listed, so longer bonds may be left out.", "The remaining notes are on the crystal's structure and ground state.", "The gap in r²SCAN is typically 20 to 30% too narrow, by our tests."], "caution": "Some of these results are doubtful; see the notes after them.", "structure": {"cell": {"a": 3.656, "c": 8.705}, "sites": [["Li", "4d", 0, 0.5, 0.25], ["C", "2a", 0, 0, 0], ["N", "4e", 0, 0, 0.141]], "relaxed_in": "r²SCAN", "starting_structure": "a measured one from the Crystallography Open Database"}, "values": {"host_band_gap_eV": 6.9, "stable_charges": [2, 1, 0, -1], "transition_levels": [{"charges": "+2/+1", "above_valence_band_eV": 2.36, "below_conduction_band_eV": 4.54}, {"charges": "+1/0", "above_valence_band_eV": 5.16, "below_conduction_band_eV": 1.74}, {"charges": "0/-1", "above_valence_band_eV": 5.66, "below_conduction_band_eV": 1.24}]}, "ground_state": {"method": "r²SCAN", "program": "our DFT code", "energy_above_hull_meV_per_atom": 0, "magnetic_order": "none"}, "notes_on_the_results": {"notes": ["VASP then ran DD-RSH-CAM on ten of the defect's structures and on the perfect cell, with the atoms held. Those are the states that were stable in r²SCAN or might become so, with any other spin that lay lowest in PBEsol but that neither of the two could hold, and the hybrid hasn't tested any other charge. The valence-band top is the perfect cell's highest level, moved by r²SCAN's step from its k-point to the true top, and the gap of 6.9 eV is DD-RSH-CAM's by our DFT code. DD-RSH-CAM's share of exact exchange falls from 100% at short range to 38% at long range, which is the inverse of the crystal's electronic permittivity, and is half way between at 0.4 Å. Our DFT code then ran each of VASP's DD-RSH-CAM supercells again, with its own PAW files, starting from VASP's spins, and sought no other spin. The hybrid's energies and forces, the potentials for its size corrections and the perfect cell's levels are all our DFT code's. VASP's runs give only the shapes and heights of the defect's orbitals, which decide whether a state counts, and the atoms' shares of the spin.", "As the Fermi level rises through the gap, the defect's charge goes from +2 to +1, then 0, then −1. (+2/+1) lies 2.36 eV above the valence-band top and 4.54 eV below the conduction-band bottom. (+1/0) lies 5.16 eV above the valence-band top and 1.74 eV below the conduction-band bottom. (0/−1) lies 5.66 eV above the valence-band top and 1.24 eV below the conduction-band bottom.", "Counting from the valence-band top, the study from r²SCAN's energies, in HSE06's gap of 4.9 eV, has (+2/+1) at 1.41 eV; (+1/0) at 3.26 eV; (0/−1) at 3.98 eV; (−1/−2) at 4.84 eV. That puts (+2/+1) 3.48 eV, (+1/0) 1.63 eV, (0/−1) 0.91 eV and (−1/−2) 0.05 eV below HSE06's conduction-band bottom. That study's figures are by VASP.", "At a charge of +2, with two unpaired electrons and 96% of the atoms' spin on one V, it has 4 N at 1.97 Å, where Li had 4 N at 2.06 Å. At a charge of +1, with three unpaired electrons and 96% of the atoms' spin on one V, it has 4 N at 2.09 Å, where Li had 4 N at 2.06 Å. At a charge of 0, with four unpaired electrons and 91% of the atoms' spin on one V, it has 4 N at 2.10 to 2.23 Å and 1 C at 2.40 Å, where Li had 4 N at 2.06 Å, and lies 0.5 Å off the site. At a charge of −1, with three unpaired electrons and 93% of the atoms' spin on one V, it has 4 N at 1.96 to 2.29 Å and 1 C at 2.10 Å, where Li had 4 N at 2.06 Å, and lies 0.6 Å off the site.", "At a charge of −1, DD-RSH-CAM leaves a force of 1.2 eV/Å, net of any in the perfect cell, on an atom, so that state might gain up to some tenths of an eV by relaxing.", "These further numbers aren't settled. Another state at a charge of +4 isn't counted, since a carrier is held only weakly or loosely, and a distortion that wasn't calculated might trap it. If it is counted, then by DD-RSH-CAM's own states, at +4, +3, +2, +1, 0, −1, −2, −3 and −4, the uncounted state at a charge of +4 misses being stable by 1.42 eV. The energy of so spread a hole depends on the cell. At its one k-point, the perfect crystal's highest filled level lies 0.21 eV below the valence-band top, and the hole gains up to 0.69 eV by exchange with itself.", "In r²SCAN another spin lay about as low at a charge of 0. The hybrid may not have been run with that spin, so such a charge may be more stable than it seems here.", "The remaining notes are on the crystal's structure and ground state.", "Learned potentials relaxed some other structures of this formula and put them higher, and DFT didn't calculate them, so one may still be lower."]}, "run_times": {"this_property": ["Our DFT code, r²SCAN DFPT permittivity and Born charges with their ground state (5 atoms, 147 k-points, further k-points of its own for the field's response): 6 s on 4 vCPUs (AMD EPYC).", "Our DFT code, RPA@r²SCAN dielectric matrix at one q-point with its ground state (5 atoms, 9 k-points, 522 empty bands, 150 eV screening cutoff): 4 s on 4 vCPUs (AMD EPYC).", "Our DFT code, DD-RSH-CAM single point (5 atoms, 75 k-points): 6 s on 16 vCPUs (AMD EPYC).", "Our DFT code, DD-RSH-CAM's screened stand-in single point with band energies (5 atoms, 75 k-points, bands at 1 k-point): 11 s on 16 vCPUs (AMD EPYC).", "Our DFT code, r²SCAN single point (5 atoms, 147 k-points): 4 s on 4 vCPUs (AMD EPYC).", "Our DFT code, HSE06 single point with band energies (5 atoms, 75 k-points, bands at 1 k-point): 4 s on 16 vCPUs (AMD EPYC).", "Our DFT code, r²SCAN single point with band energies (5 atoms, 432 k-points, bands at 4 k-points): 5 s on 4 vCPUs (AMD EPYC).", "Our DFT code, r²SCAN DFPT Γ-point phonons, permittivity and Born charges with their ground state (5 atoms, 147 k-points, further k-points of its own for the field's response): 12 s on 4 vCPUs (AMD EPYC).", "pydefect, finite-size charge corrections, 77 runs: 1 to 5 s each on 4 vCPUs, summing to 3.0 min.", "Our DFT code, DD-RSH-CAM single point of a supercell, 11 runs (80 atoms, 1 k-point): from 4.8 min to 23 min (spin-polarised) on 4 vCPUs (Intel Xeon), summing to 2.2 h.", "Its runs, timed or not, include those on the perfect crystal, and the semilocal search for the defect's structures."]}}